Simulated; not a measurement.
{"material": "amorphous Ta₅₄Hf₂₅Zr₂₁ oxide", "nominal_atomic_percent": {"Hf": 7.65, "O": 69.42, "Ta": 16.51, "Zr": 6.42}, "how_its_cells_were_made": "The learned potential PET-MAD-S 1.6 cooled 6 melts of about 99 atoms (starting temperature 4300 to 4500 K) at 95 to 99 K/ps, with its pressure corrected to DFT's, to 45% of their starting temperature, and then to 300 K in a few ps. VASP, in r²SCAN+rVV10 without spin, then relaxed each glass's atoms and volume at 0 K. Springs kept the hot anions from pairing. So fast a quench leaves more disorder than a real glass has, and the composition may really crystallise or unmix.", "cell": "Number 4 of 6. One cell's values scatter about the glass's.", "atoms_in_the_cell": {"Hf": 7, "O": 68, "Ta": 16, "Zr": 7}, "structure": {"method": "A learned potential's quench, last relaxed in r²SCAN+rVV10 by our DFT code.", "cubic_cell_side_angstrom": 10.804, "positions_angstrom": {"Hf": [[8.39, 7.02, 9.66], [9.25, 8.52, 4.0], [9.55, 5.05, 1.9], [3.8, 5.51, 2.08], [1.02, 0.02, 3.02], [3.69, 8.86, 1.27], [3.7, 6.29, 5.22]], "O": [[8.58, 5.03, 5.85], [1.26, 8.68, 8.15], [10.51, 10.51, 9.6], [10.14, 10.66, 4.15], [5.92, 9.21, 1.61], [2.4, 5.71, 3.58], [3.31, 4.82, 0.29], [10.06, 8.2, 10.26], [10.44, 8.97, 2.23], [2.16, 10.53, 5.1], [7.62, 7.78, 2.9], [0.44, 4.97, 0.82], [1.54, 1.16, 8.45], [3.23, 4.26, 5.9], [9.8, 7.18, 7.9], [5.85, 0.34, 6.63], [9.66, 2.07, 10.32], [5.76, 5.42, 1.22], [4.37, 3.24, 1.97], [2.29, 1.43, 2.65], [8.35, 7.65, 5.58], [2.18, 9.34, 2.46], [10.21, 6.6, 3.07], [8.21, 3.81, 0.75], [4.39, 1.66, 10.19], [0.1, 0.51, 1.21], [0.44, 4.73, 7.01], [4.79, 7.38, 2.37], [2.24, 0.34, 10.69], [4.08, 1.86, 4.68], [7.3, 1.23, 9.34], [8.14, 10.16, 0.7], [5.73, 3.36, 6.77], [8.83, 3.33, 7.9], [4.31, 0.08, 1.36], [6.4, 3.89, 9.57], [1.82, 2.71, 0.4], [8.41, 6.49, 0.85], [4.75, 10.16, 4.23], [1.57, 6.32, 9.47], [8.49, 2.1, 5.35], [3.12, 4.02, 8.66], [6.55, 7.62, 10.39], [5.26, 5.86, 6.55], [0.37, 8.22, 4.81], [7.73, 4.96, 3.04], [6.29, 8.73, 7.25], [6.64, 1.75, 1.36], [4.82, 5.04, 3.94], [2.7, 7.16, 6.87], [3.35, 8.89, 10.05], [0.02, 9.83, 6.58], [2.55, 7.11, 1.39], [0.71, 3.32, 9.11], [0.63, 2.08, 6.0], [3.41, 9.73, 7.15], [5.5, 10.26, 9.3], [2.77, 7.99, 4.61], [5.58, 7.59, 4.86], [7.58, 9.85, 4.29], [3.53, 1.56, 7.21], [7.39, 6.18, 8.01], [8.79, 10.78, 7.38], [9.21, 5.11, 9.49], [9.87, 3.63, 3.38], [8.18, 9.01, 8.85], [4.36, 6.48, 8.95], [6.53, 3.06, 4.01]], "Ta": [[9.57, 5.14, 7.54], [9.89, 9.76, 0.58], [6.94, 10.49, 8.01], [4.03, 0.3, 5.81], [6.09, 9.01, 3.66], [0.65, 1.51, 10.12], [10.07, 9.16, 8.24], [8.39, 3.75, 4.49], [8.15, 3.07, 9.66], [6.78, 7.17, 6.48], [3.41, 1.8, 1.15], [1.75, 8.89, 6.1], [6.63, 7.13, 1.35], [4.9, 3.46, 5.14], [2.83, 7.48, 8.8], [1.68, 4.58, 10.28]], "Zr": [[3.42, 0.27, 9.03], [1.32, 7.36, 3.07], [6.49, 3.62, 1.95], [5.03, 4.61, 8.32], [9.93, 0.87, 5.86], [6.24, 0.21, 0.32], [1.85, 3.05, 7.26]]}}, "density": {"method": "The volume that VASP's r²SCAN+rVV10 gave after the learned potential's quench.", "known_error": "It was 4% from the measured density (root mean square) in 45 oxide glasses and dense films.", "g_per_cm3": 7.73}, "thermal_conductivity": {"method": "Calculated by the harmonic theory of Allen and Feldman, in r²SCAN+rVV10 without spin, by our plane-wave PAW DFT code. That relaxed the cell's atoms again at its volume, to 0.003 eV/Å, and found its force constants by perturbation theory, at 500 eV and Γ. They were interpolated to 4×4×4 wavevectors, with the long-ranged forces of the Born charges. A mode's diffusivity sums its couplings to the others by the heat flux, and we gave that sum's delta function a Gaussian's standard deviation of 1.2 meV, which is four spacings of the lower half of the modes. The modes have Bose–Einstein statistics, and the structure is frozen at every temperature. Anharmonicity, the long free paths of sound waves, any electrons' heat and a film's interfaces are left out.", "known_error": "It usually reads low, and it failed its check on films. For about 55 bulk oxide glasses at room temperature, it gave a median 0.8 of the measured value, and 0.65 to 1.1 for eight in ten. About a quarter of those were measured as diffusivities, which we multiplied by our own heat capacities. For 19 oxide and nitride films the median was 0.8 too, but that range was 0.5 to 1.6, and it predicted the changes between one laboratory's films no better than assuming none. In–Zn and In–Ga–Zn oxides read 0.45 to 0.75, and no oxide of Hf or Zr could be checked. Other temperatures are nearly unchecked, and the cold values can be much lower still, as Si₃N₄'s was at 100 K.", "at_300_k_w_per_m_k": 0.754, "along_x_y_and_z_at_300_k_w_per_m_k": [0.79, 0.741, 0.731], "by_temperature_w_per_m_k": {"100 K": 0.374, "150 K": 0.513, "200 K": 0.618, "250 K": 0.696, "300 K": 0.754, "400 K": 0.828, "500 K": 0.87, "600 K": 0.895}}, "dielectric_response": {"method": "Perturbation theory in r²SCAN+rVV10 by our DFT code, on a shifted 2×2×2 mesh, with the ions' part from the harmonic modes at Γ. One soft mode can dominate that part in a cell.", "known_error": "These weren't themselves checked against measurements. In 356 oxide cells both constants were a median 2% above those of a method in VASP, whose static constant erred by about 25% against measured oxides. That one was 1.6 to 1.8 times too high for five of nine films with much La or Zr, and only 0.4 to 0.6 of the four highest measured constants, those of Nb₂O₅, SrTa₂O₆, LaLuO₃ and a bismuth borate.", "electronic_dielectric_constant": 4.47, "static_dielectric_constant": 21.1, "mean_born_charges_e": {"Hf": 5.22, "O": -2.47, "Ta": 5.92, "Zr": 5.27}}, "run_times": ["r²SCAN+rVV10 relaxation, perturbation theory with a field and Allen–Feldman sums in our DFT code (98 atoms): 583 s on 16 vCPUs (AMD EPYC)."]}